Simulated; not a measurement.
{"formula": "Ti4Mn3Ir", "space_group": "Pmmm", "property": "plasma frequency and Fermi velocity", "method": {"name": "r²SCAN", "program": "The DFT code and BoltzTraP2 26.3.1", "known_error": "In our tests on 28 metals, its plasma frequencies missed the measured ones by 13% in the median and were mostly too high, most of all in the magnets Fe and FeSn, at 1.7 and 2.6 times the measured."}, "notes": ["BoltzTraP2 interpolated the bands from 322 irreducible k-points. The sums over the Fermi surface are at 300 K, without spin–orbit coupling. The plasma frequency is Drude's, unscreened. All electrons are taken to have one mean free path λ, which isn't calculated. Correlations that make electrons heavier are left out.", "These are the figures of the magnetic order that is given, and can change much with that order.", "The remaining notes are on the crystal's structure and ground state.", "r²SCAN can give a metal moments that are too large, or that the real one lacks, and can choose the wrong order."], "structure": {"cell": {"a": 3.014, "b": 4.304, "c": 8.472}, "sites": [["Ti", "1a", 0, 0, 0], ["Ti", "1c", 0, 0, 0.5], ["Ti", "2r", 0, 0.5, 0.2402], ["Mn", "1f", 0.5, 0.5, 0], ["Mn", "2s", 0.5, 0, 0.2484], ["Ir", "1h", 0.5, 0.5, 0.5]], "relaxed_in": "r²SCAN", "starting_structure": "a calculated one from the Alexandria database"}, "values": {"plasma_frequency_eV": 4.36, "rms_fermi_velocity_1e5_m_per_s": 4.12, "resistivity_times_mean_free_path_1e-16_ohm_m2": 12.3, "lowest_plasma_frequency_eV": 4.0, "highest_plasma_frequency_eV": 4.76, "resistivity_times_mean_free_path_along_best_axis_1e-16_ohm_m2": 9.72, "resistivity_times_mean_free_path_along_worst_axis_1e-16_ohm_m2": 15.6, "spin_polarisation_of_current_percent": -24}, "ground_state": {"method": "r²SCAN", "program": "dft", "energy_above_hull_meV_per_atom": 14, "magnetic_order": "ferrimagnetic"}, "notes_on_the_results": {"notes": ["The plasma frequency is 4.76 eV along a, 4.28 along b and 4.00 along c, with a root mean square of 4.36.", "The resistivity times λ is 9.72 × 10⁻¹⁶ Ω m² along a, 12.9 along b and 15.6 along c, with a harmonic mean of 12.3.", "The mean plasma frequency is 2.69 eV for the majority spin and 3.43 eV for the minority spin, which add in squares. In these sums the two spins have 0.07 and 0.52 states per eV and atom, with root-mean-square velocities of 7.22 and 3.46 × 10⁵ m/s. With one relaxation time, the current's spin polarisation is 24%, in favour of the minority spin."]}, "run_times": {"this_property": ["r²SCAN single point with band energies, 3 runs (8 atoms, 768 k-points, spin-polarised): from 19 s (bands at 130 k-points) to 22 s (bands at 320 k-points) on 16 vCPUs (AMD EPYC), summing to 62 s.", "BoltzTraP2, band interpolation and Boltzmann transport, 2 runs (8 atoms): 11 s (19 bands, 130 irreducible k-points) and 11 s (18 bands, 322 irreducible k-points) on 4 vCPUs (AMD EPYC).", "Together these used 18 vCPU-minutes."]}}